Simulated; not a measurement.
{"series": "Capture at the levels of Re_Mg in rock-salt MgO", "what_changes": "the charge", "about": "These values are gathered from the members' own records, and the series may have further members that aren't given here. A pair of members is compared in the methods that have both. The methods disagree on it if two put it in opposite orders, each by more than any stated margin, and it's otherwise too close to tell if one is within that margin. Signs are counted likewise. A percentage is null where the mean size is within the margin. Agreement between methods doesn't show that they're right.", "quantities": [{"quantity": "the level above the valence band, in eV", "methods_and_checks": ["DFT, in supercells of 120 to 224 sites, with the screened hybrid HSE06, r²SCAN with 1/ε∞ of exact exchange (DD-r²SCAN), the middle-range hybrid HISS and plain r²SCAN. Each has its own band edges and its own curves, along the line between the two charges' minima. A small v is a vacancy. HSE06's levels passed their lab check, missing 55 measured ones, mostly in Si, Ge and GaN, by 0.13 eV on average (10% of the gap), while HISS's and r²SCAN's failed it. HSE06's differences within a host missed by 0.14 eV, nearly their own mean size, its only three in oxides were about 0.4 eV too shallow, and no gate oxide or silicon nitride was checked."], "members": [{"member": "(+4/+3)", "note": "Its own record has further notes. It's outside the gap in r²SCAN.", "HSE06": 0.32, "DD-r²SCAN": 1.03, "HISS": 0.61, "r²SCAN": -0.27}, {"member": "(+3/+2)", "note": "Its own record has further notes.", "DD-r²SCAN": 1.84, "HISS": 1.47, "r²SCAN": 0.43}, {"member": "(+2/+1)", "HSE06": 3.63, "DD-r²SCAN": 4.72, "HISS": 4.21, "r²SCAN": 2.92}, {"member": "(+1/0)", "note": "Its own record has further notes.", "HSE06": 4.62, "DD-r²SCAN": 5.78, "HISS": 5.31, "r²SCAN": 3.88}, {"member": "(0/-1)", "note": "Its own record has further notes.", "HSE06": 5.51, "DD-r²SCAN": 6.75, "HISS": 6.32, "r²SCAN": 4.75}]}, {"quantity": "the mean of the two charges' relaxation energies, in eV", "methods_and_checks": ["DFT, in supercells of 120 to 224 sites, with the screened hybrid HSE06, r²SCAN with 1/ε∞ of exact exchange (DD-r²SCAN), the middle-range hybrid HISS and plain r²SCAN. Each has its own band edges and its own curves, along the line between the two charges' minima. A small v is a vacancy. These missed their lab check: 20 in HSE06, mostly in GaN, were too large by 0.17 eV on average (53% of their mean), as an offset and not a factor, though changes within a host were good to 28%."], "members": [{"member": "(+4/+3)", "note": "Its own record has further notes.", "HSE06": 1.12, "DD-r²SCAN": 1.21, "HISS": 1.22}, {"member": "(+3/+2)", "note": "Its own record has further notes.", "HSE06": 1.19, "r²SCAN": 1.1}, {"member": "(+2/+1)", "HSE06": 1.21, "DD-r²SCAN": 1.29, "r²SCAN": 1.18}, {"member": "(+1/0)", "note": "Its own record has further notes.", "HSE06": 1.21, "HISS": 1.27, "r²SCAN": 1.17}, {"member": "(0/-1)", "note": "Its own record has further notes.", "HSE06": 1.19, "DD-r²SCAN": 1.24, "HISS": 1.24, "r²SCAN": 1.15}]}, {"quantity": "the classical barrier to capturing an electron, in eV, where the level is in the gap and the curves give one under 2.5", "methods_and_checks": ["DFT, in supercells of 120 to 224 sites, with the screened hybrid HSE06, r²SCAN with 1/ε∞ of exact exchange (DD-r²SCAN), the middle-range hybrid HISS and plain r²SCAN. Each has its own band edges and its own curves, along the line between the two charges' minima. A small v is a vacancy. These missed their lab check: half of 16 in HSE06 were 0.12 to 2.3 eV where the measured activation energy is under 0.09, so a high one doesn't show that the real capture is slow."], "members": [{"member": "(+4/+3)", "note": "Its own record has further notes. HSE06's is over 2.5."}, {"member": "(+3/+2)", "note": "Its own record has further notes. HSE06's is over 2.5."}, {"member": "(+2/+1)", "note": "HSE06's, DD-r²SCAN's, HISS's and r²SCAN's rest on an extended curve."}, {"member": "(+1/0)", "note": "Its own record has further notes. HSE06's, DD-r²SCAN's and HISS's rest on an extended curve."}, {"member": "(0/-1)", "note": "Its own record has further notes.", "HSE06": 0.01, "DD-r²SCAN": 0.08, "HISS": 0.01, "r²SCAN": 0.01}]}, {"quantity": "the classical barrier to capturing a hole, in eV, where the level is in the gap and the curves give one under 2.5", "methods_and_checks": ["DFT, in supercells of 120 to 224 sites, with the screened hybrid HSE06, r²SCAN with 1/ε∞ of exact exchange (DD-r²SCAN), the middle-range hybrid HISS and plain r²SCAN. Each has its own band edges and its own curves, along the line between the two charges' minima. A small v is a vacancy. These missed their lab check: half of 16 in HSE06 were 0.12 to 2.3 eV where the measured activation energy is under 0.09, so a high one doesn't show that the real capture is slow."], "members": [{"member": "(+4/+3)", "note": "Its own record has further notes. DD-r²SCAN's rests on an extended curve.", "DD-r²SCAN": 0.01, "HISS": 0.08}, {"member": "(+3/+2)", "note": "Its own record has further notes. HSE06's, DD-r²SCAN's, HISS's and r²SCAN's rest on an extended curve.", "HSE06": 0.0, "DD-r²SCAN": 0.06, "HISS": 0.01}, {"member": "(+2/+1)"}, {"member": "(+1/0)", "note": "Its own record has further notes. HSE06's and r²SCAN's rest on an extended curve."}, {"member": "(0/-1)", "note": "Its own record has further notes. HSE06's is over 2.5."}]}]}